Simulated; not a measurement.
{"material": "amorphous Si₇₂H₁₀C₉N₉ at 2.497 g/cm³", "family": "covalent amorphous films", "design": {"base": "Si", "second": "N", "second_percent": 9, "third": "C", "third_percent": 9, "fourth": "H", "fourth_percent": 10, "packing": 104}, "nominal_atomic_percent": {"C": 9.0, "H": 10.0, "N": 9.0, "Si": 72.0}, "method": "One cell of this glass, which learned potentials quenched from the melt and DFT then relaxed. One cell's values scatter about the glass's. Springs hindered gas molecules from forming while it was hot, and where there is Si they also hinder any O from bonding to C or H. The density is an input. So fast a quench leaves far more dangling bonds than a real film has, and the composition may really crystallise or unmix. VASP then calculated the cells in r²SCAN+rVV10 at one k-point, without spin. A cell counts as relaxed if no force is over 0.15 eV/Å. A learned potential proposes how the ions follow a strain or a field, and directions in which it slides are pinned. That can leave one cell's modulus a fifth too high. The moduli are Voigt's averages, an upper bound. Neighbours are counted within 0.4 Å of the sum of their covalent radii but not across four-membered rings, and their means are over the atoms other than hydrogen. The mean bond length averages each kind of bond's median, and leaves out bonds to hydrogen. The formation energy is from the elements' crystals and molecules, whose runs had their own cutoff and k-meshes, with no correction. The electrons' responses are plain r²SCAN's. The spectrum is of independent electrons on a finer mesh, with the empty bands raised by HSE06's shift. The index is at 633 nm, from ε∞ in a finite field, with that spectrum's dispersion. A defect's absorption can pull a cell's index below √ε∞.", "check_against_measurements": {"summary": "Against measurements on deposited films, at their measured densities, this method's mean error, and its root-mean-square error in a change, were: Young's modulus 15% high and 31% (9 cases, and 4 with no value); index 31% high and 76% (10 cases, and 7 with no value); dielectric constant κ 4% low and 23% (13 cases, and 1 with no value). Over amorphous materials of all sorts, they were 1% high and 2% for 50 bond lengths, and 1% high and 13% for 53 coordination numbers. The index did no better than predicting no change. No formation energy or thermal conductivity was compared.", "properties": {"Young's modulus": {"bar": "missed, with an error in a change of 31%, against a bar of 22% and 143% for predicting no change", "least_change_taken_as_resolved": "37%"}, "dielectric constant κ": {"bar": "missed, with an error in a change of 23%, against a bar of 15% and 40% for predicting no change", "least_change_taken_as_resolved": "27%"}, "mean bond length": {"bar": "missed, with an error in a change of 2.7% among films, against a bar of 2% and 22% for predicting no change", "least_change_taken_as_resolved": "4%"}, "mean coordination number": {"bar": "missed, with an error in a change of 13% (15% among films), against a bar of 10% and 69% for predicting no change", "least_change_taken_as_resolved": "17%"}}, "failed": {"refractive index": "an error in a change of 76%, against a bar of 3.5% and 18% for predicting no change"}}, "atoms_in_the_cell": {"C": 9, "H": 10, "N": 10, "Si": 75}, "density_g_per_cm3": 2.497, "youngs_modulus_gpa": 138.914, "mean_coordination": 3.883, "mean_bond_length_angstrom": 2.147, "formation_energy_ev_per_atom": 0.068, "pressure_gpa": 2.476, "bulk_modulus_gpa": 95.236, "shear_modulus_gpa": 55.261, "failures": [], "structure_from_the_learned_potential": {"cubic_cell_side_angstrom": 11.629, "positions_angstrom": {"C": [[0.093, 11.296, 3.448], [1.084, 2.589, 10.692], [0.554, 0.129, 0.464], [3.668, 3.514, 9.091], [2.401, 10.256, 4.374], [10.529, 2.194, 2.448], [3.513, 0.927, 10.582], [3.506, 0.832, 7.433], [3.594, 3.436, 5.995]], "H": [[2.169, 8.526, 9.627], [3.159, 9.893, 10.935], [6.04, 4.243, 10.2], [10.203, 2.894, 0.01], [9.48, 6.671, 6.502], [8.912, 9.26, 10.338], [1.943, 6.513, 10.864], [7.833, 2.789, 10.251], [7.219, 8.899, 1.934], [5.729, 10.995, 7.646]], "N": [[1.807, 1.903, 2.203], [0.667, 11.422, 6.598], [1.262, 4.987, 9.073], [1.21, 0.033, 9.237], [5.986, 1.563, 6.094], [1.284, 2.457, 7.734], [5.96, 1.542, 9.06], [1.633, 1.694, 4.956], [4.045, 1.114, 4.197], [8.337, 0.328, 10.567]], "Si": [[4.264, 10.842, 7.897], [2.251, 5.904, 7.922], [7.054, 1.543, 10.477], [1.605, 0.808, 10.736], [8.622, 5.428, 10.637], [9.017, 9.873, 7.019], [3.977, 11.036, 3.856], [9.626, 4.096, 8.995], [9.818, 0.478, 9.64], [1.938, 3.022, 0.801], [3.855, 8.764, 7.117], [7.055, 6.631, 9.257], [5.201, 9.566, 2.551], [2.717, 2.186, 3.622], [5.174, 7.513, 10.331], [6.887, 1.69, 7.583], [9.032, 1.052, 2.236], [5.973, 1.294, 0.931], [0.839, 6.724, 0.213], [9.209, 7.698, 3.598], [11.291, 5.679, 8.859], [0.346, 0.956, 2.089], [3.794, 7.659, 1.959], [11.459, 7.891, 3.692], [8.265, 4.079, 4.878], [8.005, 3.711, 7.246], [1.777, 8.662, 1.123], [0.194, 10.033, 0.069], [9.879, 11.238, 3.829], [1.082, 9.746, 3.074], [10.858, 2.496, 10.273], [1.721, 3.0, 6.122], [10.272, 3.735, 1.46], [6.972, 1.06, 4.72], [0.229, 6.216, 6.744], [6.316, 10.238, 4.615], [8.131, 7.774, 1.574], [3.09, 6.574, 3.944], [4.614, 4.121, 10.64], [3.883, 4.265, 4.295], [10.479, 6.925, 10.676], [4.778, 6.1, 0.472], [4.284, 1.673, 5.91], [1.623, 0.739, 7.732], [0.18, 4.455, 5.22], [6.28, 5.286, 7.518], [7.402, 8.834, 8.418], [6.015, 8.682, 6.441], [0.933, 5.844, 3.525], [4.062, 4.459, 7.515], [8.586, 9.584, 4.725], [7.121, 2.319, 2.632], [4.211, 1.725, 9.031], [9.3, 1.192, 5.394], [6.18, 4.872, 3.916], [10.226, 2.974, 4.214], [1.161, 0.016, 4.957], [4.06, 2.242, 0.207], [6.723, 5.858, 1.8], [6.125, 9.635, 10.382], [0.71, 4.852, 1.477], [4.104, 10.81, 10.229], [8.032, 4.163, 1.022], [8.658, 6.299, 5.303], [11.569, 10.473, 9.429], [8.848, 0.499, 7.519], [6.346, 10.637, 0.861], [3.218, 7.666, 9.015], [11.365, 10.012, 7.173], [6.396, 6.56, 5.588], [2.574, 8.572, 5.276], [9.607, 8.975, 0.03], [8.601, 11.181, 0.491], [0.392, 8.255, 5.882], [1.796, 3.388, 9.178]]}}, "structure_relaxed_by_dft": {"cubic_cell_side_angstrom": 11.629, "positions_angstrom": {"C": [[0.092, 11.262, 3.447], [1.079, 2.598, 10.709], [0.592, 0.104, 0.452], [3.674, 3.54, 9.097], [2.397, 10.26, 4.373], [10.564, 2.162, 2.46], [3.522, 0.952, 10.575], [3.511, 0.854, 7.432], [3.585, 3.453, 5.992]], "H": [[2.142, 8.549, 9.617], [3.141, 9.919, 10.897], [6.034, 4.292, 10.188], [10.131, 2.835, 0.009], [9.466, 6.715, 6.504], [8.929, 9.258, 10.282], [1.967, 6.454, 10.884], [7.785, 2.806, 10.383], [7.229, 8.879, 1.889], [5.741, 10.995, 7.632]], "N": [[1.834, 1.871, 2.199], [0.661, 11.431, 6.597], [1.268, 4.983, 9.047], [1.226, 0.042, 9.229], [5.98, 1.59, 6.091], [1.279, 2.463, 7.74], [5.958, 1.558, 9.06], [1.612, 1.703, 4.943], [4.035, 1.097, 4.213], [8.327, 0.317, 10.556]], "Si": [[4.275, 10.868, 7.903], [2.272, 5.922, 7.929], [7.029, 1.526, 10.491], [1.619, 0.813, 10.73], [8.597, 5.408, 10.652], [9.017, 9.822, 7.022], [3.931, 11.049, 3.782], [9.623, 4.099, 8.994], [9.799, 0.475, 9.6], [1.953, 3.007, 0.806], [3.825, 8.801, 7.13], [7.046, 6.648, 9.271], [5.197, 9.563, 2.552], [2.717, 2.179, 3.629], [5.177, 7.524, 10.353], [6.891, 1.704, 7.581], [9.071, 0.999, 2.218], [5.938, 1.255, 0.942], [0.836, 6.679, 0.212], [9.199, 7.668, 3.544], [11.297, 5.684, 8.867], [0.371, 0.912, 2.08], [3.771, 7.648, 1.942], [11.441, 7.868, 3.666], [8.26, 4.107, 4.887], [8.001, 3.713, 7.252], [1.773, 8.632, 1.106], [0.226, 9.995, 0.042], [9.887, 11.217, 3.847], [1.074, 9.714, 3.044], [10.852, 2.487, 10.28], [1.706, 3.015, 6.125], [10.307, 3.699, 1.488], [6.949, 1.067, 4.718], [0.249, 6.244, 6.756], [6.366, 10.214, 4.572], [8.13, 7.749, 1.505], [3.09, 6.592, 3.963], [4.617, 4.139, 10.636], [3.879, 4.273, 4.296], [10.468, 6.893, 10.674], [4.78, 6.093, 0.473], [4.275, 1.685, 5.923], [1.628, 0.746, 7.728], [0.164, 4.47, 5.242], [6.287, 5.299, 7.529], [7.399, 8.862, 8.453], [5.994, 8.746, 6.46], [0.943, 5.826, 3.538], [4.07, 4.477, 7.51], [8.614, 9.547, 4.711], [7.184, 2.256, 2.568], [4.204, 1.75, 9.024], [9.29, 1.159, 5.385], [6.165, 4.985, 3.979], [10.227, 2.947, 4.239], [1.149, 0.013, 4.952], [4.072, 2.264, 0.201], [6.711, 5.879, 1.832], [6.105, 9.653, 10.418], [0.728, 4.826, 1.488], [4.11, 10.832, 10.224], [8.064, 4.195, 1.094], [8.668, 6.316, 5.296], [11.566, 10.498, 9.427], [8.805, 0.454, 7.496], [6.406, 10.624, 0.91], [3.215, 7.689, 9.036], [11.364, 10.012, 7.176], [6.424, 6.634, 5.64], [2.544, 8.58, 5.296], [9.636, 8.997, 11.61], [8.645, 11.155, 0.488], [0.35, 8.268, 5.855], [1.799, 3.392, 9.187]]}}, "run_times": ["melt and quenches on learned NEPs in LAMMPS, and an anneal on PET-MAD-S 1.6, 6 runs (104 to 107 atoms): 4,168 to 5,359 s each on 4 vCPUs (AMD EPYC).", "r²SCAN+rVV10 relaxation in VASP, 6 runs (104 to 107 atoms): 588 to 1,382 s each on 16 vCPUs (AMD EPYC).", "r²SCAN response to a field in VASP, 4 runs (104 to 107 atoms): 1,885 to 2,429 s each on 16 vCPUs (AMD EPYC).", "r²SCAN+rVV10 force constants in VASP, 4 runs (104 to 107 atoms): 520 to 1,274 s each on 16 vCPUs (AMD EPYC, Intel Xeon).", "r²SCAN+rVV10 elastic constants in VASP, 6 runs (104 to 107 atoms): 613 to 1,808 s each on 16 vCPUs (AMD EPYC, Intel Xeon).", "HSE06 levels in VASP, 4 runs (104 to 107 atoms): 122 to 360 s each on 16 vCPUs (AMD EPYC, Intel Xeon).", "r²SCAN optical spectrum in VASP, 4 runs (104 to 107 atoms): 523 to 762 s each on 16 vCPUs (AMD EPYC)."]}